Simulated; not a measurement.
{"formula": "LaPtO3", "space_group": "Pbcm", "property": "Bader charges", "method": {"name": "r²SCAN, with Bader's analysis of the density", "program": "our DFT code", "known_error": "In our tests on over 100 crystals, our DFT code's and VASP's mean charges of an element differed by 0.01 e in the median, and by about 0.3 e at most, in perchlorates, where our DFT code's match a calculation with all the electrons."}, "notes": ["Sites are numbered by element in the order of the structure's list, and are given only where an element's atoms differ by 0.05 e or more.", "A Bader charge is not an oxidation state: in a salt it's usually smaller, and in an alloy it also counts how the atoms share the space.", "Our own script averages the atoms' charges, and gives any maximum of the density on a bond between two like atoms of a non-metal or metalloid to those atoms.", "The values leave out spin–orbit coupling.", "The remaining notes are on the crystal's structure and ground state.", "With spin–orbit coupling a gap in r²SCAN is usually too narrow, so it needn't be nearer the real one than the gap without.", "r²SCAN can choose the wrong magnetic order, or give one to a crystal that really has none."], "caution": "The crystal's structure or ground state is in some doubt; see the notes after the results.", "structure": {"cell": {"a": 4.054, "b": 13.081, "c": 5.648}, "sites": [["La", "4d", 0.2364, 0.0814, 0.25], ["Pt", "4d", 0.4326, 0.8314, 0.25], ["O", "4c", 0.36, 0.25, 0], ["O", "8e", 0.2441, 0.5791, 0.5085]], "relaxed_in": "r²SCAN", "starting_structure": "a calculated one from the Alexandria database"}, "values": {"mean_charges_e": {"La": 2.2, "Pt": 1.12, "O": -1.11}, "charges_of_unlike_sites_e": {"O1": -1.0, "O2": -1.16}, "mean_basin_volumes_Å3": {"La": 17.9, "Pt": 19.3, "O": 12.6}}, "ground_state": {"method": "r²SCAN", "program": "our DFT code", "energy_above_hull_meV_per_atom": 54, "magnetic_order": "antiferromagnetic"}, "notes_on_the_results": {"notes": ["The remaining notes are on the crystal's structure and ground state.", "Without a U, the gap in r²SCAN of a compound with moments on an open d shell can be several times too narrow.", "The moments vanish in a run with spin–orbit coupling, so the magnetic order that is given may exist only without it."]}, "run_times": {"this_property": ["Our DFT code, r²SCAN single point with Bader charges (20 atoms, 300 k-points, spin-polarised): 2.4 min on 16 vCPUs (AMD EPYC)."]}}